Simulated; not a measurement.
{"formula": "Sr2Ca2Sb2O", "space_group": "I4/mmm", "property": "electric field gradients and quadrupole couplings", "method": {"name": "r²SCAN+rVV10", "program": "dft", "known_error": "In our tests on 74 crystals, 83 quadrupole couplings of various elements lay typically 10% from the measured ones, and within 25% four times in five, though small ones can be far off."}, "notes": ["The gradients are for atoms at rest. Vzz is the tensor's principal value of largest size. A coupling is the size of eQVzz/h, for the isotope's tabulated quadrupole moment Q (Stone, IAEA, INDC(NDS)-0833, 2021).", "Spin–orbit coupling is left out, which can move the gradients at and beside Sb. In our tests it moved some heavy elements' by next to nothing, and Bi's in Bi₂Se₃ by over half.", "The remaining notes are on the crystal's structure and ground state.", "Without spin–orbit coupling, a narrow gap in r²SCAN+rVV10 of a compound of Sb, Te, Hg or Tl can be too wide as well as too narrow.", "With spin–orbit coupling a gap in r²SCAN+rVV10 is usually too narrow, so it needn't be nearer the real one than the gap without."], "structure": {"cell": {"a": 4.767, "c": 16.871}, "sites": [["Sr", "4e", 0, 0, 0.1654], ["Ca", "4c", 0, 0.5, 0], ["Sb", "4e", 0, 0, 0.3664], ["O", "2a", 0, 0, 0]], "relaxed_in": "r²SCAN+rVV10", "starting_structure": "a calculated one, made by putting other elements into a structure from the Materials Project or the Crystallography Open Database and relaxing it with the learned potential PET-OMat"}, "values": {"sites": {"Sr": {"Vzz_1e21_V_per_m2": -0.51, "asymmetry": 0.0, "isotope": "87Sr", "quadrupole_coupling_size_MHz": 3.73, "highest_NQR_line_MHz": 0.622}, "Ca": {"Vzz_1e21_V_per_m2": -4.22, "asymmetry": 0.07, "isotope": "43Ca", "quadrupole_coupling_size_MHz": 4.16, "highest_NQR_line_MHz": 0.891}, "Sb": {"Vzz_1e21_V_per_m2": 0.35, "asymmetry": 0.0, "Vzz_axis": "along c (towards a neighbouring Sr)", "isotope": "121Sb", "quadrupole_coupling_size_MHz": 4.56, "highest_NQR_line_MHz": 1.37}, "O": {"Vzz_1e21_V_per_m2": 1.85, "asymmetry": 0.0, "isotope": "17O", "quadrupole_coupling_size_MHz": 1.15, "highest_NQR_line_MHz": 0.344}}}, "ground_state": {"method": "r²SCAN+rVV10", "program": "dft", "energy_above_hull_meV_per_atom": 0, "magnetic_order": "none"}, "notes_on_the_results": {"notes": ["By Löwdin's projections, Sb's p orbital along the axis of Vzz holds 1.39 electrons, and the two across it 1.38 each on average. These counts move charge from anions to cations, so they compare only between sites with like neighbours, and to about 0.03 electron. In our tests an imbalance of under 0.2 electron followed the gradient poorly."]}, "run_times": {"this_property": ["r²SCAN+rVV10 single point with electric field gradients (7 atoms, 243 k-points): 11 s on 4 vCPUs (AMD EPYC).", "r²SCAN+rVV10 single point (7 atoms, 243 k-points): 13 s on 4 vCPUs (AMD EPYC).", "Together these used 96 vCPU-seconds."]}}